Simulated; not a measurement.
{"formula": "C6H2Cl3I", "space_group": "P2_1/c", "property": "band gap", "method": {"name": "HSE06, without phonons or spin–orbit coupling, but for the values that name the coupling", "program": "dft", "known_error": "In our tests on crystals of molecules or rare-gas atoms, HSE06's gap was 2 to 4.6 eV narrower than our G₀W₀'s and 3.8 narrower than one measured band gap, though 0.3 above one edge of absorption."}, "notes": ["HSE06's band edges were sought on its k-mesh, at points where the ground state's bands lie at or near their edges, and where its own levels pointed to a narrower gap. So a place that symmetry doesn't fix is usually taken from those bands, and is only rough.", "The change that spin–orbit coupling makes to the gap is from HSE06 made self-consistent with it.", "Coordinates of k are in the reciprocal axes of the conventional cell."], "values": {"band_gap_eV": 4.27, "gap_type": "indirect, but nearly direct", "valence_top_at": "near k = (0.02, 0, 0.39)", "conduction_bottom_at": "zone-boundary point k = (0.5, 0.5, −0.5)", "least_direct_gap_eV": 4.3, "least_direct_gap_at": "near k = (0, 0.08, 0.42)", "band_gap_with_spin_orbit_eV": 4.19, "gap_type_with_spin_orbit": "indirect", "least_direct_gap_with_spin_orbit_eV": 4.23}, "structure": {"cell": {"a": 3.958, "b": 21.425, "c": 9.692, "beta": 100.82}, "sites": [["C", "4e", 0.0165, 0.0727, 0.2534], ["C", "4e", 0.0663, 0.132, 0.3147], ["C", "4e", 0.0931, 0.6828, 0.2623], ["C", "4e", 0.1844, 0.5643, 0.3792], ["C", "4e", 0.2972, 0.6754, 0.3946], ["C", "4e", 0.3394, 0.6158, 0.4509], ["H", "4e", 0.2189, 0.518, 0.4238], ["H", "4e", 0.4184, 0.7154, 0.4515], ["I", "4e", 0.3615, 0.144, 0.5143], ["Cl", "4e", 0.0402, 0.7423, 0.6965], ["Cl", "4e", 0.2026, 0.0074, 0.3389], ["Cl", "4e", 0.4101, 0.1052, 0.884]], "relaxed_in": "r²SCAN+rVV10", "starting_structure": "a measured one from the Crystallography Open Database"}, "ground_state": {"method": "r²SCAN+rVV10", "program": "dft", "energy_above_hull_meV_per_atom": 237, "band_gap_eV": 3.47, "band_gap_with_spin_orbit_eV": 3.4, "magnetic_order": "none"}, "run_times": {"this_property": ["HSE06 single point with band energies, 2 runs (48 atoms, 10 k-points): 45 s (bands at 3 k-points) and 78 s (bands at 9 k-points) on 32 vCPUs (Intel Xeon).", "HSE06+SOC single point with band energies (48 atoms, 10 k-points, bands at 3 k-points): 7.8 min on 32 vCPUs (Intel Xeon).", "Together these used 5.3 vCPU-hours."]}}